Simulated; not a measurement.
{"formula": "Ca2Fe(PO4)2·2H2O", "space_group": "P-1", "property": "relaxed structure and formation energy", "method": {"name": "r²SCAN+U (U = 2.5 eV on Fe)", "program": "dft", "known_error": "On oxides and halides with a U in our tests, it missed measured formation enthalpies by 0.03 eV per atom and volumes by 1% on average. Its competing phases and elements may have used any of our builds. Put on one zero, their energies agreed within 0.13 meV per atom in nine of ten, but about one magnetic run in fifty ended in another state."}, "notes": ["A learned potential took the relaxation's first steps, and DFT finished it. No distortion of lower symmetry was looked for, except any that an order of spins or orbitals brings, so the crystal may be unstable against one.", "The hull is built from a list of measured and predicted phases of these elements, in the same method. Most of those were relaxed by a learned potential and then loosely by DFT, which in a few left the potential's cell as it was.", "The energies of the metals with a U, and of O₂, F₂ and Cl₂, each have a shift that is fitted to measured formation enthalpies.", "The formation energy leaves out zero-point energy, which matters with so much hydrogen.", "A label such as H1 counts that element's sites, in the structure's order.", "Our list of phases has no other structure of this formula, so none was compared.", "Its gap is called direct or indirect in the zone of the magnetic cell, which is twice as large as the crystal's primitive cell and folds its bands.", "In our tests on oxides, the gap in r²SCAN with a U missed measured ones by 0.5 eV on average, and was about as often too wide as too narrow.", "r²SCAN+U can choose the wrong magnetic order, or give one to a crystal that really has none."], "caution": "Some of these results are doubtful; see the notes after them.", "values": {"formation_energy_eV_per_atom": -2.329, "energy_above_hull_meV_per_atom": 0, "band_gap_eV": 3.57, "gap_is_direct": true, "least_direct_gap_eV": 3.57, "density_g_per_cm3": 3.17, "volume_Å3_per_atom": 9.97, "magnetic_order": "antiferromagnetic", "kind_of_order_is_decided_in_this_method": true, "net_moment_μB_per_formula_unit": 0.0, "dimensions_of_bonding": 3, "is_polar": false, "nearest_neighbours_Å": {"H–O": 0.99, "P–O": 1.52, "Fe–O": 2.14, "Ca–O": 2.32}, "neighbours": {"Ca": "8 O at 2.32 to 2.68 Å", "Fe": "6 O (4 at 2.14 and 2 at 2.19 Å) [FeO₆ octahedron, angles 85 to 95°]", "H1 and H2": "1 O at 0.99 to 1.00 Å, facing 1 O at 1.65 to 1.73 Å (O–H···O 164 to 166°)", "P": "4 O (1 at 1.52, 1 at 1.55 and 2 at 1.56 Å)", "O1": "2 H at 0.99 and 1.00 Å (106° apart), 1 Fe at 2.14 Å and 1 Ca at 2.42 Å", "O2 and O5": "1 P at 1.56 Å, 1 Fe at 2.14 to 2.19 Å (P–O–Fe 121 to 132°) and 2 Ca at 2.46 to 2.68 Å", "O3": "1 P at 1.55 Å and 2 Ca at 2.43 and 2.48 Å", "O4": "1 P at 1.52 Å and 1 Ca at 2.32 Å"}, "shortest_distances_of_other_pairs_Å": {"Ca–Fe": 3.49, "Ca–Ca": 3.93}, "lowest_mixture_of_other_formulas": [{"formula": "Fe3(PO4)2·4H2O", "space_group": "P2_1/c", "share_of_atoms": 0.376, "formation_energy_eV_per_atom": -1.663, "structure_is_from": "the Materials Project"}, {"formula": "Ca5(PO4)3(OH)", "space_group": "P6_3", "share_of_atoms": 0.331, "formation_energy_eV_per_atom": -3.139, "structure_is_from": "the Materials Project"}, {"formula": "Ca2Fe(PO4)2·4H2O", "space_group": "P-1", "share_of_atoms": 0.188, "formation_energy_eV_per_atom": -2.036, "structure_is_from": "the Materials Project"}, {"formula": "CaHPO4", "space_group": "P1", "share_of_atoms": 0.105, "formation_energy_eV_per_atom": -2.676, "structure_is_from": "the Materials Project"}], "energy_above_that_mixture_meV_per_atom": -1}, "measured": ["Measured: density 3.16 g/cm³ (messelite, measured specific gravity)."], "structure": {"cell": {"a": 5.477, "b": 5.721, "c": 6.543, "alpha": 90.13, "beta": 77.42, "gamma": 71.71}, "sites": [["Ca", "2i", 0.3345, 0.4019, 0.7685], ["Fe", "1a", 0, 0, 0], ["H", "2i", 0.0818, 0.7208, 0.3367], ["H", "2i", 0.1879, 0.0665, 0.5706], ["P", "2i", 0.3497, 0.2404, 0.2335], ["O", "2i", 0.0673, 0.1551, 0.7045], ["O", "2i", 0.1175, 0.2968, 0.1188], ["O", "2i", 0.3009, 0.4551, 0.3981], ["O", "2i", 0.3819, 0.9966, 0.3328], ["O", "2i", 0.3998, 0.7588, 0.9332]], "relaxed_in": "r²SCAN+U (U = 2.5 eV on Fe)", "before_relaxation": {"source": "a calculated one from the Materials Project", "space_group": "P-1", "cell": {"a": 5.564, "b": 5.782, "c": 6.634, "alpha": 89.91, "beta": 76.87, "gamma": 71.41}, "sites": [["Ca", "2i", 0.332, 0.4019, 0.7676], ["Fe", "1a", 0, 0, 0], ["H", "2i", 0.0836, 0.7209, 0.334], ["H", "2i", 0.1903, 0.0668, 0.5706], ["P", "2i", 0.3517, 0.2421, 0.2329], ["O", "2i", 0.068, 0.1548, 0.7057], ["O", "2i", 0.125, 0.2981, 0.116], ["O", "2i", 0.2991, 0.4592, 0.3966], ["O", "2i", 0.381, 0.9997, 0.3343], ["O", "2i", 0.3942, 0.7585, 0.931]]}}, "notes_on_the_results": {"notes": ["Through its 8 O, Ca shares edges with 3 Ca, 2 Fe and 2 P, and corners with 1 Fe and 3 P. Through its 6 O, Fe shares edges with 4 Ca, and corners with 2 Ca and 4 P. Through its 4 O, P shares edges with 2 Ca, and corners with 3 Ca and 2 Fe.", "The formation energy is relative to fcc Ca, Fe's fitted energy, H₂ molecules, black P (measured enthalpies usually start from red P or else from white P, which lies higher) and O₂'s fitted energy.", "Occupations of the d shells' natural orbitals, out of 1 for each spin, with U = 2.5 eV on Fe: Fe, majority 1.00 × 4, 0.99 and minority 0.99, 0.10, 0.08, 0.03, 0.02.", "The electrons with a U may settle in several states, and this is the lowest that a search found in this cell."]}, "run_times": {"relaxation_and_ground_state": ["The learned potential PET-OMat, first guess at the structure, which DFT may not use (19 atoms): 10 s on 4 vCPUs (AMD EPYC).", "r²SCAN+U single point, 20 runs (spin-polarised): from 9 s (19 atoms, 60 k-points) to 89 s (38 atoms, 120 k-points) on 16 vCPUs, summing to 7.9 min.", "r²SCAN+U single point (19 atoms, 60 k-points, light settings): 20 s on 4 vCPUs (Intel Xeon).", "r²SCAN+U search for the lowest filling of the orbitals (19 atoms, 18 k-points, spin-polarised, light settings): 3.8 min on 4 vCPUs (Intel Xeon).", "r²SCAN+U search for the lowest filling of the orbitals (38 atoms, 12 k-points, spin-polarised, light settings): 82 s on 16 vCPUs (Intel Xeon).", "r²SCAN+U relaxation (19 atoms, 60 k-points, spin-polarised, 12 steps): 77 s on 16 vCPUs (Intel Xeon).", "r²SCAN+U single point with band energies, 2 runs (38 atoms, 120 k-points, spin-polarised): 62 s (bands at 46 k-points) and 1.7 min (bands at 108 k-points) on 16 vCPUs (Intel Xeon).", "Together these used 3.8 vCPU-hours."]}}